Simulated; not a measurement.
{"formula": "MgAlNpO6", "space_group": "P-31c", "property": "band gap", "method": {"name": "HSE06, without phonons or spin–orbit coupling, but for the values that name the coupling", "program": "dft", "known_error": "In our three tests on gaps that end in an empty f level, HSE06 without spin–orbit coupling lay 0 to 1.1 eV above the measured optical gap."}, "notes": ["The change that spin–orbit coupling makes to the gap is from HSE06 made self-consistent with it."], "structure": {"cell": {"a": 5.121, "c": 8.918}, "sites": [["Mg", "2b", 0, 0, 0], ["Al", "2c", "1/3", "2/3", 0.25], ["Np", "2d", "2/3", "1/3", 0.25], ["O", "12i", 0.0159, 0.3557, 0.1352]], "relaxed_in": "r²SCAN", "starting_structure": "a calculated one from the Alexandria database"}, "values": {"band_gap_eV": 2.64, "gap_type": "direct", "valence_top_at": "Γ", "conduction_bottom_at": "Γ", "least_direct_gap_eV": 2.64, "band_gap_with_spin_orbit_eV": 2.39, "least_direct_gap_with_spin_orbit_eV": 2.39}, "ground_state": {"method": "r²SCAN", "program": "dft", "energy_above_hull_meV_per_atom": 140, "band_gap_eV": 1.02, "band_gap_with_spin_orbit_eV": 0.84, "magnetic_order": "none"}, "run_times": {"this_property": ["HSE06 single point with band energies (18 atoms, 75 k-points, bands at 3 k-points): 65 s on 16 vCPUs (Intel Xeon).", "HSE06 single point (18 atoms, 32 k-points): 21 s on 16 vCPUs (Intel Xeon).", "HSE06+SOC single point (18 atoms, 32 k-points): 3.5 min on 16 vCPUs (Intel Xeon).", "Together these used 78 vCPU-minutes."]}}